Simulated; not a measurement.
{"formula": "Mg2HgCdS4", "space_group": "I-42m", "property": "point defect", "of": {"defect": "Li on Mg's site"}, "method": {"name": "r²SCAN supercell at one k-point, searched from several starting structures in PBEsol, corrected for its size, and set against HSE06's band edges", "program": "VASP 6.6.1, with our DFT code for the band edges and the permittivity, and pydefect 0.10.1 for the correction", "known_error": "Twenty-four acceptors' levels were 0.26 eV from measured ones on average, and mostly too deep; formation energies were 0.5 eV off for Schottky and Frenkel pairs, nearly all in halides, and a like calculation of neutral oxygen vacancies was 0.8 eV off."}, "notes": ["Charges from +3 to −1 were calculated, in a supercell of 48 atoms whose images lie 10.8 Å apart. There, at one mean-value k-point, away from Γ, VASP relaxed 15 defect structures with PBEsol, and then, with r²SCAN, the best at each charge that the defect held. A relaxation stops, often at its first step in the second functional, once it is predicted to gain under 4 meV more in the first or 8 meV in the second, and that gain is counted. One that runs out of steps may have up to 50 meV left. The size correction (after Kumagai and Oba) uses a static permittivity of 8.8 to 9.6 by axis.", "This Li has no valence electron left to give once the defect's charge is −1, so at +1 the further holes are on the host's atoms. Only the nearest neighbours are listed, so longer bonds may be left out. HSE06 often makes so wide a gap too narrow, by a few tenths of an eV or, in the widest, by over 2 eV, so levels may lie further from one edge or both than is given, and one just inside the true gap may be missed. The edges' error also passes into the formation energies of charged states, and of those with a shallow or localised carrier.", "The remaining notes are on the crystal's structure and ground state.", "The gap in r²SCAN is typically 20 to 30% too narrow, by our tests."], "caution": "Some of these results are doubtful; see the notes after them.", "structure": {"cell": {"a": 5.799, "c": 11.475}, "sites": [["Mg", "4d", 0, 0.5, 0.25], ["Hg", "2a", 0, 0, 0], ["Cd", "2b", 0, 0, 0.5], ["S", "8i", 0.2479, 0.2479, 0.3673]], "relaxed_in": "r²SCAN", "starting_structure": "a calculated one from the Alexandria database"}, "values": {"host_band_gap_eV": 2.58, "stable_charges": [1, -1], "further_charges_may_be_stable": true, "transition_levels": [{"charges": "+1/-1", "above_valence_band_eV": 0.58, "below_conduction_band_eV": 2.0}], "formation_energy_with_fermi_level_at_valence_band_top_eV": {"+1": 0.53, "-1": 1.7}, "formation_energy_with_fermi_level_in_mid_gap_eV": 0.4, "growth_for_these_energies": {"favours_the_defect": "most", "chemical_potentials_from_elements_at_0_K_eV": {"Li": -2.27, "Mg": -3.35}, "in_equilibrium_with": ["the phases into which the crystal would decompose, in its place", "elemental S", "solid MgS from the Materials Project", "solid Li₂S from the Materials Project"]}}, "ground_state": {"method": "r²SCAN", "program": "our DFT code", "energy_above_hull_meV_per_atom": 27, "magnetic_order": "none"}, "notes_on_the_results": {"notes": ["Aligned by the mean electrostatic potential, HSE06's valence-band top lies 0.40 eV below r²SCAN's, and its conduction-band bottom 0.16 eV above r²SCAN's, whose gap is 2.02 eV with the supercell's settings. These values leave out spin–orbit coupling, which hardly changes the ground state's gap. Unless it is said below, a deep level stays put while those edges move, so its depth changes by that edge's shift.", "The level (+1/−1) takes more than one electron at once, but there the charge 0 lies 0.03 eV higher with its hole self-trapped (and its self-interaction taken out), so near that a negative U isn't shown.", "At a charge of −1, it has 4 S at 2.40 to 2.44 Å, where Mg had 4 S at 2.45 Å. At a charge of +1, it has 4 S at 2.29 to 2.41 Å, where Mg had 4 S at 2.45 Å, and lies 0.4 Å off the site, and 2 S atoms have moved 1.0 Å off their sites, and two S have formed a bond of 2.11 Å.", "These energies put the crystal 27 meV per atom above its competing phases of other formulas, which is within the functional's error, so it is taken as level with them, which narrows the chemical potentials' range or fixes them.", "The following capture's numbers are only for information, and aren't settled, since one of its two states is never stable. At a charge of 0 the defect can capture an electron from the conduction-band bottom, which frees 2.04 eV. The atoms then move, by 4.5 amu^½ Å in mass-weighted distance, and give 0.55 eV to phonons, so the emission peaks at 1.49 eV. Of that relaxation, 0.16 eV is the correction for the cell's size, mostly for the ions' polarisation beyond it. The motion and its forces are only those within the cell. By the forces that set off that motion, the phonons' mean energy is 27 meV, and so the Huang–Rhys factor is 20. That makes the band 0.28 eV wide at half its height in the cold, and 0.41 eV at 300 K. The two states' parabolas cross 1.0 eV up, which is the classical barrier to capture without light. Any error in HSE06's gap passes into these energies. This capture is at the level (0/−1), 0.55 eV above the valence-band top and 2.04 eV below the conduction-band bottom. That isn't among the levels above, since the state at a charge of 0 misses being stable by 0.03 eV where it comes nearest. In that state the hole traps itself. 55% of its orbital is on one S, with 9% on another S nearby. The first S's bond to Li, of 2.42 Å, lengthens by 0.48 Å, its bond to Mg, of 2.42 Å, lengthens by 0.07 Å, its bond to Hg, of 2.51 Å, lengthens by 0.09 Å, and its bond to Cd, of 2.51 Å, lengthens by 0.06 Å. The S moves 0.34 Å relative to those neighbours.", "With the Fermi level at the valence-band top, the formation energy is 1.15 eV at a charge of 0. By these runs that charge is never stable.", "With the Fermi level less than 0.89 eV below the conduction-band bottom its energy is below zero, so it would form until it had pushed the Fermi level back."]}, "run_times": {"this_property": ["Our DFT code, r²SCAN single point (8 atoms, 75 k-points): 7 s on 4 vCPUs (AMD EPYC).", "Our DFT code, HSE06 single point with band energies (8 atoms, 75 k-points, bands at 1 k-point): 42 s on 16 vCPUs (AMD EPYC).", "Our DFT code, r²SCAN single point with band energies (8 atoms, 5×5×5 k-mesh, bands at 4 k-points): 7 s on 4 vCPUs (AMD EPYC).", "Our DFT code, r²SCAN DFPT Γ-point phonons, permittivity and Born charges with their ground state (8 atoms, 75 k-points, further k-points of its own for the field's response): 22 s on 16 vCPUs (AMD EPYC).", "pydefect, finite-size charge corrections, 21 runs: 3 to 5 s each on 4 vCPUs (AMD EPYC), summing to 78 s.", "Its runs, timed or not, include those on the perfect crystal, and any on an element, but not those behind its hull of competing phases."]}}